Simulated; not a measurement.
{"formula": "Sc3Pu(BO3)4", "space_group": "C2", "property": "refractive index and optical absorption", "method": {"name": "r²SCAN by independent particles, moved to HSE06's gap, without excitons, local fields, phonons or spin–orbit coupling", "program": "dft", "known_error": "We have no test on magnets, and in our tests on 54 other crystals with direct gaps over 1.2 eV, it missed the refractive index measured below the gap by 3% on average."}, "notes": ["Spin–orbit coupling, which is left out, splits a partly filled f shell, and may change the gap and this spectrum markedly.", "The onsets share the error of HSE06's gap. We have no test on such magnets, and in our tests on four magnetic dioxides of actinides HSE06 missed the measured gap by 0.3 eV on average.", "Coordinates of k are in the reciprocal axes of the conventional cell.", "The remaining notes are on the crystal's structure and ground state.", "A partly filled 5f shell has several states in r²SCAN, and a calculation can end in one that is up to 0.1 eV per atom above the lowest, with another gap and another ranking of the magnetic orders. An order of the 5f electrons can distort a crystal far more here than it really does: in our tests it strained a cubic one by 3.5%.", "r²SCAN puts the filled 5f levels of plutonium too high and the empty ones too low, so the real gap may be much wider than r²SCAN's, as it was by 1.5 to 2 eV in our tests of three dioxides.", "With spin–orbit coupling a gap in r²SCAN is usually too narrow, so it needn't be nearer the real one than the gap without.", "r²SCAN can choose the wrong magnetic order, or give one to a crystal that really has none."], "caution": "Some of these results are doubtful; see the notes after them.", "values": {"refractive_index_at_long_wavelengths": 1.77, "electronic_permittivity": 3.14, "refractive_index_at_589_nm": 1.79, "refractive_index_at_589_nm_by_polarisation": {"at 52° from a": 1.75, "along b": 1.8, "at 29° from c": 1.82}, "birefringence_at_long_wavelengths": 0.063, "birefringence_at_589_nm": 0.066, "abbe_number": 60, "onset_of_direct_absorption_at_1_per_μm_eV": 3.85, "onset_above_band_gap_eV": 0.25, "onset_of_direct_absorption_at_10_per_μm_eV": 6.57, "direct_absorption_at_589_nm_per_μm": 0, "efficiency_of_an_ideal_solar_cell_0.5_μm_thick_by_direct_absorption_percent": 0.2}, "structure": {"cell": {"a": 7.909, "b": 9.655, "c": 6.254, "beta": 113.03}, "sites": [["Sc", "2a", 0, 0, 0], ["Sc", "4c", 0.2212, 0.3278, 0.5346], ["Pu", "2a", 0, 0.5802, 0], ["B", "2b", 0, 0.0492, 0.5], ["B", "2b", 0, 0.601, 0.5], ["B", "4c", 0.2242, 0.2783, 0.0492], ["O", "2b", 0, 0.1918, 0.5], ["O", "2b", 0, 0.4591, 0.5], ["O", "4c", 0.0698, 0.9786, 0.3613], ["O", "4c", 0.0921, 0.6681, 0.3856], ["O", "4c", 0.1709, 0.3629, 0.1872], ["O", "4c", 0.1934, 0.8322, 0.091], ["O", "4c", 0.2123, 0.1357, 0.0486]], "relaxed_in": "r²SCAN", "starting_structure": "a calculated one from the Alexandria database"}, "ground_state": {"method": "r²SCAN", "program": "dft", "energy_above_hull_meV_per_atom": 6, "magnetic_order": "ferromagnetic", "kind_of_order_is_decided_in_this_method": false}, "notes_on_the_results": {"notes": ["Every transition is moved up by 2.66 eV, which makes the least direct gap 3.62 eV, as in HSE06. The band gap in HSE06 is 3.60 eV, and without phonons nothing is absorbed between the two.", "The transition across r²SCAN's least direct gap, at the zone-boundary point k = (1, 0, −0.5), is forbidden or nearly so: its Kane energy 2|p|²/m is under 0.01 eV. No transition at that point up to 3.0 eV higher has a mean Kane energy of 1 eV.", "Some polarisation reaches 1 per μm at 3.65 eV, and each has done so by 4.84 eV. But they don't all reach it at once until 5.71 eV.", "Up to 11 eV, the mean ε₂, smoothed by 0.1 eV, has peaks of 0.74 at 6.8 eV and 3.6 at 9.4 eV.", "The shift exceeds the gap that it corrects, so the strength of the absorption near the edge is uncertain. Where that absorption is strong, the index is uncertain too, even at long wavelengths. In a magnet one shift for all transitions is crude, and those within an ion's own shell, which colour many such crystals, are missing. With Pu, spin–orbit coupling could lower the edge by anything from almost nothing to about 1.2 eV, and no value from this spectrum is corrected for that. If p, d or f levels of Pu form a band edge, spin–orbit coupling mixes them, which can brighten a weak or forbidden transition, though not one that parity forbids, and can shrink the spread between polarisations. r²SCAN misplaces the f levels of Pu, so the transitions from or to them are unreliable.", "The remaining notes are on the crystal's structure and ground state.", "The crystal's relaxation began in space group R32 with 20 atoms in the primitive cell, and didn't keep that symmetry.", "The ground state's moments on plutonium are the spins alone, without the orbital moments that spin–orbit coupling brings. The real moments on plutonium, and their order, may be quite different, or they may vanish.", "The magnetic order is undecided, since the lowest states are too close to rank with confidence."]}, "run_times": {"this_property": ["HSE06 single point with band energies, 2 runs (20 atoms, 45 k-points, bands at 6 k-points, spin-polarised): 10 to 14 min each on 16 vCPUs (Intel Xeon).", "PBEsol+U single point, 2 runs (20 atoms, 12 k-points, spin-polarised): 14 to 38 s each on 4 vCPUs (Intel Xeon).", "PBEsol+U search for the lowest filling of the orbitals (20 atoms, 12 k-points, spin-polarised, light settings): 1.8 min on 4 vCPUs (Intel Xeon).", "r²SCAN single point with independent-particle optics, 2 runs (20 atoms, 192 k-points, spin-polarised): 9.2 min (1 k-point for the optics, 52 empty bands) and 21 min (79 empty bands, k·p interpolation between the k-points) on 16 vCPUs (Intel Xeon).", "Together these used 15 vCPU-hours."]}}